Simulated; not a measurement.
{"formula": "Al2IrO6", "space_group": "P4_2/mnm", "property": "a calculation that gave no result", "of": {"calculation": "the phonons' Boltzmann equation", "settings": {"functional": "r2SCAN", "temperature": 300, "grain": 100}}, "method": {"name": "the phonons' Boltzmann equation, for the crystal as relaxed in r²SCAN", "program": "dft"}, "notes": ["The remaining notes are on the crystal's structure and ground state.", "Without a U, r²SCAN can turn an insulating oxide or halide with moments into a metal.", "The magnetic orders were compared without spin–orbit coupling, which is strong on Ir, and can change which is lowest.", "r²SCAN can give a metal moments that are too large, or that the real one lacks, and can choose the wrong order."], "structure": {"cell": {"a": 4.398, "c": 8.813}, "sites": [["Al", "4e", 0, 0, 0.332], ["Ir", "2a", 0, 0, 0], ["O", "4f", 0.3031, 0.3031, 0], ["O", "8j", 0.301, 0.301, 0.3299]], "relaxed_in": "r²SCAN", "starting_structure": "a calculated one from the Alexandria database"}, "ground_state": {"method": "r²SCAN", "program": "dft", "energy_above_hull_meV_per_atom": 42, "magnetic_order": "antiferromagnetic"}, "notes_on_the_results": {"notes": ["The conductivity isn't settled, since in 1 of the first 2 pairs of displaced supercells the electrons settled with other magnetic moments than the crystal's at rest. The supercells have other k-points and another smearing than the ground state, which can change a metal's moments too."]}, "run_times": {"this_calculation": ["Drawing of randomly displaced supercells: 3 s on 4 vCPUs (AMD EPYC).", "r²SCAN single point, 4 runs (spin-polarised): from 2.2 min (108 atoms, 18 k-points) to 3.9 min (180 atoms, 12 k-points) on 16 vCPUs (AMD EPYC), summing to 12 min.", "Together these used 3.2 vCPU-hours."]}}